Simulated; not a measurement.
{"formula": "Y2Au5Zn5", "space_group": "Pmmm", "property": "electric field gradients and quadrupole couplings", "method": {"name": "r²SCAN", "program": "dft", "known_error": "These runs use's own PAW data, which differ from the ground state's."}, "notes": ["The gradients are for atoms at rest. Vzz is the tensor's principal value of largest size. A coupling is the size of eQVzz/h, for the isotope's tabulated quadrupole moment Q (Stone, IAEA, INDC(NDS)-0833, 2021). A site's number counts its element's sites in the structure's order.", "Spin–orbit coupling is left out, which can move the gradients at and beside Au. In our tests it moved some heavy elements' by next to nothing, and Bi's in Bi₂Se₃ by over half."], "caution": "Some of these results are doubtful; see the notes after them.", "values": {"sites": {"Y1": {"Vzz_1e21_V_per_m2": 8.75, "asymmetry": 0.08}, "Y2": {"Vzz_1e21_V_per_m2": 6.74, "asymmetry": 0.03}, "Au1": {"Vzz_1e21_V_per_m2": 17.6, "asymmetry": 0.61, "Vzz_axis": "along b", "isotope": "197Au", "quadrupole_coupling_size_MHz": 233, "highest_NQR_line_MHz": 124}, "Au2": {"Vzz_1e21_V_per_m2": -11.2, "asymmetry": 0.51, "Vzz_axis": "along a", "isotope": "197Au", "quadrupole_coupling_size_MHz": 148, "highest_NQR_line_MHz": 77.1}, "Au3": {"Vzz_1e21_V_per_m2": -7.95, "asymmetry": 0.12, "Vzz_axis": "along a", "isotope": "197Au", "quadrupole_coupling_size_MHz": 105, "highest_NQR_line_MHz": 52.7}, "Zn1": {"Vzz_1e21_V_per_m2": 4.07, "asymmetry": 1.0, "isotope": "67Zn", "quadrupole_coupling_size_MHz": 12.0, "highest_NQR_line_MHz": 3.18}, "Zn2": {"Vzz_1e21_V_per_m2": 4.67, "asymmetry": 0.56, "isotope": "67Zn", "quadrupole_coupling_size_MHz": 13.8, "highest_NQR_line_MHz": 3.92}}}, "structure": {"cell": {"a": 4.475, "b": 5.232, "c": 9.35}, "sites": [["Y", "1a", 0, 0, 0], ["Y", "1g", 0, 0.5, 0.5], ["Au", "1d", 0.5, 0, 0.5], ["Au", "2q", 0, 0, 0.32], ["Au", "2r", 0, 0.5, 0.1655], ["Zn", "1f", 0.5, 0.5, 0], ["Zn", "4v", 0.5, 0.2506, 0.2469]], "relaxed_in": "r²SCAN", "starting_structure": "a calculated one from the Alexandria database"}, "ground_state": {"method": "r²SCAN", "program": "dft", "energy_above_hull_meV_per_atom": 24, "magnetic_order": "none"}, "notes_on_the_results": {"notes": ["At Au3, a coarser mesh of k-points changes the gradient by 6%.", "By Löwdin's projections in the DFT code, Au1's d orbitals hold 9.73 electrons, and dxy + dx²−y² − (dxz + dyz)/2 − dz² is −0.01, with z along the axis of Vzz; Au2's d orbitals hold 9.69 electrons, and dxy + dx²−y² − (dxz + dyz)/2 − dz² is −0.01, with z along the axis of Vzz; Au3's d orbitals hold 9.69 electrons, and dxy + dx²−y² − (dxz + dyz)/2 − dz² is −0.01, with z along the axis of Vzz. These counts move charge from anions to cations, so they compare only between sites with like neighbours, and to about 0.03 electron. A positive imbalance makes Vzz more positive, but uneven p orbitals, which aren't counted, often outweigh it.", "The gradient at Au1, Au2 and Au3 is less sure than the known error says. Those of linear gold(I) were 11 to 38% too small, and those of square-planar gold(III) up to 1.9 mm/s off, most of all where the measured one is near zero.", "At Y1, Y2, Zn1 and Zn2, a coarser mesh of k-points may change the gradient by up to a quarter, or by 0.04 × 10²¹ V/m² where it is small.", "Where the asymmetry is near 1, Vzz's sign and axis say little."]}, "run_times": {"this_property": ["r²SCAN single point with electric field gradients (12 atoms, 880 k-points): 42 s on 4 vCPUs (Intel Xeon).", "r²SCAN single point with electric field gradients on a coarser k-mesh as a check (12 atoms, 392 k-points): 97 s on 4 vCPUs (Intel Xeon).", "r²SCAN single point (12 atoms, 392 k-points): 42 s on 4 vCPUs (AMD EPYC).", "Together these used 12 vCPU-minutes."]}}